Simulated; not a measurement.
{"formula": "Li3(SO3)(OH)", "space_group": "P2_1/m", "property": "relaxed structure and formation energy", "method": {"name": "r²SCAN+rVV10", "program": "dft", "known_error": "On layered crystals in our tests, it missed measured formation enthalpies by 0.08 eV per atom and volumes by 1.9% on average. Its competing phases and elements may have used any of our builds. Put on one zero, their energies agreed within 0.13 meV per atom in nine of ten, but about one magnetic run in fifty ended in another state."}, "notes": ["A learned potential took the relaxation's first steps, and DFT finished it. No distortion of lower symmetry was looked for, except any that an order of spins or orbitals brings, so the crystal may be unstable against one.", "The hull is built from a list of measured and predicted phases of these elements, in the same method. Most of those were relaxed by a learned potential and then loosely by DFT, which in a few left the potential's cell as it was.", "A label such as Li1 counts that element's sites, in the structure's order.", "The formation energy is relative to bcc Li, H₂ molecules, orthorhombic S₈ and O₂ molecules.", "Our list of phases has no other structure of this formula, so none was compared.", "The gap in r²SCAN+rVV10 is typically 20 to 30% too narrow, by our tests."], "structure": {"cell": {"a": 5.082, "b": 6.122, "c": 6.298, "beta": 112.61}, "sites": [["Li", "2e", 0.0502, 0.25, 0.2345], ["Li", "4f", 0.38, 0.5093, 0.661], ["H", "2e", 0.5291, 0.25, 0.0242], ["S", "2e", 0.9553, 0.25, 0.7904], ["O", "2e", 0.1862, 0.25, 0.6907], ["O", "2e", 0.6645, 0.25, 0.1809], ["O", "4f", 0.2315, 0.5509, 0.3202]], "relaxed_in": "r²SCAN+rVV10", "before_relaxation": {"source": "a calculated one from the Open Quantum Materials Database", "space_group": "P2_1/m", "cell": {"a": 5.154, "b": 6.159, "c": 6.137, "beta": 113.76}, "sites": [["Li", "2e", 0.049, 0.25, 0.2777], ["Li", "4f", 0.3983, 0.51, 0.6744], ["H", "2e", 0.5203, 0.25, 0.0029], ["S", "2e", 0.9648, 0.25, 0.7933], ["O", "2e", 0.183, 0.25, 0.6772], ["O", "2e", 0.6554, 0.25, 0.1676], ["O", "4f", 0.2258, 0.5515, 0.3189]]}}, "values": {"formation_energy_eV_per_atom": -1.85, "energy_above_hull_meV_per_atom": 41, "cohesive_energy_eV_per_atom": 4.26, "band_gap_eV": 5.49, "gap_is_direct": false, "least_direct_gap_eV": 5.73, "density_g_per_cm3": 2.16, "volume_Å3_per_atom": 10.05, "magnetic_order": "none", "dimensions_of_bonding": 3, "is_polar": false, "nearest_neighbours_Å": {"H–O": 0.96, "S–O": 1.53, "Li–O": 1.84}, "neighbours": {"Li1": "4 O (1 at 1.86, 2 at 2.04 and 1 at 2.68 Å) and 1 S at 2.65 Å [2 more S at 3.06 Å]", "Li2": "4 O at 1.84 to 2.00 Å [LiO₄ tetrahedron, angles 93 to 117°]", "H": "1 O at 0.96 Å, facing 1 O at 2.15 Å (O–H···O 173°)", "S": "3 O (1 at 1.53 and 2 at 1.54 Å) and 1 Li at 2.65 Å", "O1": "1 S at 1.53 Å and 3 Li (2 at 1.91 and 1 at 2.68 Å)", "O2": "1 H at 0.96 Å and 3 Li (2 at 1.84 and 1 at 1.86 Å)", "O3": "1 S at 1.54 Å and 3 Li (1 at 1.97, 1 at 2.00 and 1 at 2.04 Å)"}, "shortest_distances_of_other_pairs_Å": {"Li–Li": 2.74}, "lowest_mixture_of_other_formulas": [{"formula": "Li2SO4", "space_group": "P2_1/c", "share_of_atoms": 0.583, "formation_energy_eV_per_atom": -2.073, "structure_is_from": "the Materials Project"}, {"formula": "LiOH", "space_group": "P4_2/mbc", "share_of_atoms": 0.333, "formation_energy_eV_per_atom": -1.67, "structure_is_from": "our own calculations"}, {"formula": "Li2S", "space_group": "Fm-3m", "share_of_atoms": 0.083, "formation_energy_eV_per_atom": -1.511, "structure_is_from": "the Materials Project"}], "energy_above_that_mixture_meV_per_atom": 41}, "notes_on_the_results": {"notes": ["Through its 4 O, each Li shares edges with 2 Li, and corners with 4 Li (Li–O–Li 101 to 112°) and 3 S. Through its 3 O, S shares corners with 9 Li.", "No moments survive from a start with parallel spins.", "The band gap is indirect, from the zone-boundary point k = (0, 0, 0.5) to a point near k = (0.35, 0, −0.1). The least direct gap lies at a point near k = (0.31, 0, −0.19). Here k is in the reciprocal axes of the conventional cell."]}, "run_times": {"relaxation_and_ground_state": ["The learned potential PET-MAD, first guess at the structure, which DFT may not use (18 atoms): 16 s on 4 vCPUs (AMD EPYC).", "r²SCAN+rVV10 single point (18 atoms, 48 k-points, spin-polarised): 15 s on 4 vCPUs (Intel Xeon).", "r²SCAN+rVV10 single point (18 atoms, 220 k-points): 10 s on 16 vCPUs (AMD EPYC).", "r²SCAN+rVV10 relaxation (18 atoms, 48 k-points, 15 steps): 11 s on 16 vCPUs (AMD EPYC).", "r²SCAN+rVV10 single point with band energies, 2 runs (18 atoms, 48 k-points): 5 s (bands at 32 k-points) and 9 s (bands at 125 k-points) on 16 vCPUs (Intel Xeon).", "r²SCAN+rVV10 single point with band energies (18 atoms, 48 k-points, bands at 10 k-points): 8 s on 4 vCPUs (Intel Xeon).", "Together these used 12 vCPU-minutes."]}}